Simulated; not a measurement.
{"material": "amorphous In₅₄Sn₃₂Si₁₄ oxide", "family": "amorphous oxide semiconductors", "design": {"base": "In", "second": "Si", "second_percent": 14, "third": "Sn", "third_percent": 32, "fourth": null, "fourth_percent": 0}, "nominal_atomic_percent": {"In": 19.78, "O": 63.37, "Si": 5.13, "Sn": 11.72}, "method": "One cell of this glass, which learned potentials quenched from the melt and DFT then relaxed. One cell's values scatter about the glass's. Springs kept the hot anions from pairing. So fast a quench leaves more disorder than a real glass has, and the composition may really crystallise or unmix. VASP then calculated the cells in r²SCAN+rVV10 at one k-point, without spin. A cell counts as relaxed if no force is over 0.15 eV/Å. A learned potential proposes how the ions follow a strain or a field, and directions in which it slides are pinned. That can leave one cell's modulus a fifth too high. The moduli are Voigt's averages, an upper bound. Neighbours are counted within 1.32 times the cation's usual distance to its three nearest anions, and their means are over the cations. The mean bond length averages each kind of bond's median. The formation energy is from the elements' crystals and molecules, whose runs had their own cutoff and k-meshes, with no correction. The electrons' responses are plain r²SCAN's. ε∞ is from our DFT code, by perturbation theory on a 3×3×3 mesh, with the cells as VASP had relaxed them. The ions' part of κ is VASP's, with Born charges from a finite field at one k-point. The spectrum is VASP's, of independent electrons on a 3×3×3 mesh, with the empty bands raised by HSE06's shift. Tauc's line is fitted where α is 30,000 to 200,000 per cm, and no gap is given where it ends well below the cells' lowest transitions. The index is at 633 nm, from our DFT code's ε∞, with that spectrum's dispersion.", "check_against_measurements": {"summary": "Against measurements on dense films and bulk glasses of oxides and oxynitrides, this method's mean error, and its root-mean-square error in a change, were: density 1% low and 5% (45 cases); Young's modulus 18% low and 21% (29 cases); index 1% high and 3% (34 cases); dielectric constant κ 3% low and 37% (76 cases); Tauc gap 13% low and 23% (31 cases, and 1 with no value). Over amorphous materials of all sorts, they were 1% high and 2% for 50 bond lengths, and 1% high and 13% for 53 coordination numbers. No formation energy or thermal conductivity was compared. Those cases had ε∞ from VASP's finite field at one k-point, so the index and κ with our DFT code's ε∞ haven't been compared with measurements.", "properties": {"density": {"bar": "met", "least_change_taken_as_resolved": "12%"}, "Young's modulus": {"bar": "missed, with an error in a change of 21% (23% among films), against a bar of 11% and 64% for predicting no change", "least_change_taken_as_resolved": "26%"}, "refractive index": {"bar": "missed, with an error in a change of 4.1% among films, against a bar of 3.5% and 19% for predicting no change", "least_change_taken_as_resolved": "7%"}, "dielectric constant κ": {"bar": "missed, with an error in a change of 37% (45% among films), against a bar of 15% and 90% for predicting no change", "least_change_taken_as_resolved": "57%"}, "mean bond length": {"bar": "missed, with an error in a change of 2.7% among films, against a bar of 2% and 22% for predicting no change", "least_change_taken_as_resolved": "4%"}, "mean coordination number": {"bar": "missed, with an error in a change of 13% (15% among films), against a bar of 10% and 69% for predicting no change", "least_change_taken_as_resolved": "17%"}}}, "atoms_in_the_cell": {"In": 20, "O": 64, "Si": 5, "Sn": 12}, "density_g_per_cm3": 6.1, "youngs_modulus_gpa": 105.197, "mean_coordination": 5.405, "mean_bond_length_angstrom": 2.068, "formation_energy_ev_per_atom": -1.946, "static_dielectric_constant": 13.147, "refractive_index": 2.04, "bulk_modulus_gpa": 106.527, "shear_modulus_gpa": 39.388, "electronic_dielectric_constant": 3.982, "hse06_gap_between_levels_at_gamma_ev": 2.588, "failures": [], "structure_from_the_learned_potential": {"cubic_cell_side_angstrom": 11.015, "positions_angstrom": {"In": [[9.226, 7.302, 0.672], [1.36, 1.631, 4.948], [2.172, 1.82, 8.634], [10.812, 7.484, 8.46], [7.126, 3.173, 3.896], [10.126, 2.572, 9.792], [6.819, 9.091, 6.0], [2.511, 3.698, 2.804], [9.868, 1.011, 2.634], [2.103, 4.782, 7.377], [7.62, 9.385, 9.366], [1.832, 8.422, 0.072], [7.59, 1.071, 10.957], [10.224, 10.336, 5.791], [4.692, 7.506, 7.849], [6.484, 6.874, 3.061], [4.056, 8.934, 3.406], [7.828, 6.165, 8.26], [4.736, 10.928, 8.04], [5.313, 3.375, 8.742]], "O": [[6.001, 0.351, 6.284], [3.643, 10.402, 4.905], [9.886, 1.084, 0.435], [9.948, 9.987, 3.63], [7.823, 0.482, 1.993], [3.357, 9.054, 7.609], [1.404, 6.156, 8.793], [0.93, 3.066, 6.708], [2.933, 5.463, 3.769], [4.605, 7.3, 2.224], [5.345, 3.269, 5.39], [6.401, 3.75, 1.954], [3.975, 5.786, 6.811], [3.305, 3.59, 8.629], [0.911, 0.649, 2.936], [6.503, 6.943, 6.749], [8.652, 0.261, 9.212], [0.667, 9.128, 9.339], [3.714, 3.606, 1.213], [5.392, 10.221, 2.194], [8.264, 8.067, 2.438], [9.104, 9.222, 10.931], [0.325, 6.534, 3.664], [6.295, 1.567, 8.647], [5.642, 8.124, 4.561], [6.654, 4.489, 7.664], [7.385, 10.021, 3.99], [0.73, 3.406, 3.868], [1.219, 5.914, 5.859], [9.051, 2.934, 2.857], [2.305, 9.265, 2.33], [10.263, 1.399, 5.057], [1.136, 10.923, 6.176], [0.819, 10.214, 0.687], [6.777, 5.267, 4.316], [9.248, 2.59, 7.859], [3.893, 8.944, 10.882], [6.306, 10.415, 10.578], [9.784, 5.892, 7.285], [0.857, 3.625, 9.723], [2.876, 6.468, 0.109], [8.776, 8.061, 5.001], [5.543, 1.675, 0.6], [8.77, 8.057, 8.341], [0.373, 0.981, 9.102], [6.68, 6.451, 0.977], [5.646, 6.874, 9.529], [0.198, 8.402, 6.343], [3.005, 0.62, 1.389], [2.53, 7.869, 4.693], [7.999, 2.573, 5.704], [3.641, 0.585, 9.642], [0.868, 4.444, 1.47], [8.404, 10.465, 6.655], [5.703, 4.141, 10.642], [9.615, 4.808, 4.843], [3.461, 1.265, 6.966], [8.259, 3.046, 10.624], [6.029, 9.279, 7.96], [0.203, 6.99, 0.082], [8.629, 5.841, 10.163], [5.993, 1.3, 3.69], [9.034, 5.471, 1.802], [3.141, 2.142, 4.112]], "Si": [[6.597, 0.008, 2.918], [1.846, 6.399, 4.417], [5.211, 3.225, 0.929], [8.672, 9.016, 3.648], [1.774, 10.748, 1.918]], "Sn": [[9.955, 3.178, 6.062], [2.252, 9.329, 6.026], [5.7, 5.157, 5.989], [10.263, 6.662, 5.503], [4.564, 1.353, 5.235], [7.614, 4.704, 0.483], [1.294, 5.298, 10.693], [7.731, 1.272, 7.272], [4.8, 7.098, 0.278], [10.395, 4.494, 2.896], [10.501, 10.553, 10.206], [4.501, 10.879, 0.334]]}}, "structure_relaxed_by_dft": {"cubic_cell_side_angstrom": 10.997, "positions_angstrom": {"In": [[9.229, 7.284, 0.667], [1.36, 1.642, 4.968], [2.153, 1.836, 8.621], [10.792, 7.466, 8.453], [7.114, 3.168, 3.887], [10.111, 2.573, 9.786], [6.823, 9.062, 5.996], [2.491, 3.664, 2.781], [9.851, 1.02, 2.619], [2.107, 4.786, 7.357], [7.595, 9.342, 9.358], [1.83, 8.41, 0.068], [7.562, 1.071, 10.923], [10.21, 10.335, 5.782], [4.685, 7.5, 7.837], [6.489, 6.864, 3.049], [4.053, 8.908, 3.41], [7.82, 6.132, 8.249], [4.714, 10.909, 8.028], [5.299, 3.368, 8.715]], "O": [[5.987, 0.355, 6.278], [3.633, 10.381, 4.906], [9.88, 1.088, 0.436], [9.941, 9.977, 3.623], [7.812, 0.484, 1.979], [3.34, 9.045, 7.608], [1.409, 6.151, 8.777], [0.928, 3.069, 6.709], [2.924, 5.439, 3.735], [4.603, 7.283, 2.218], [5.322, 3.271, 5.381], [6.38, 3.753, 1.952], [3.966, 5.783, 6.795], [3.293, 3.603, 8.631], [0.906, 0.656, 2.949], [6.504, 6.929, 6.741], [8.628, 0.241, 9.191], [0.668, 9.115, 9.32], [3.692, 3.609, 1.186], [5.381, 10.199, 2.191], [8.258, 8.064, 2.42], [9.094, 9.196, 10.905], [0.316, 6.523, 3.649], [6.286, 1.561, 8.653], [5.643, 8.104, 4.557], [6.652, 4.466, 7.637], [7.379, 10.007, 3.984], [0.723, 3.405, 3.877], [1.214, 5.904, 5.841], [9.034, 2.935, 2.843], [2.296, 9.242, 2.334], [10.239, 1.405, 5.068], [1.141, 10.911, 6.18], [0.805, 10.193, 0.696], [6.778, 5.262, 4.304], [9.23, 2.587, 7.86], [3.89, 8.926, 10.862], [6.284, 10.386, 10.563], [9.775, 5.856, 7.279], [0.863, 3.611, 9.713], [2.895, 6.443, 0.094], [8.759, 8.042, 4.988], [5.527, 1.675, 0.599], [8.753, 8.031, 8.319], [0.366, 0.978, 9.077], [6.683, 6.451, 0.962], [5.659, 6.871, 9.508], [0.193, 8.392, 6.329], [2.995, 0.621, 1.398], [2.536, 7.847, 4.687], [7.978, 2.569, 5.696], [3.618, 0.592, 9.63], [0.853, 4.429, 1.46], [8.39, 10.447, 6.639], [5.703, 4.141, 10.613], [9.589, 4.809, 4.838], [3.451, 1.29, 6.959], [8.247, 3.039, 10.62], [6.012, 9.264, 7.946], [0.221, 6.97, 0.093], [8.643, 5.814, 10.144], [5.984, 1.297, 3.687], [9.011, 5.467, 1.81], [3.133, 2.13, 4.093]], "Si": [[6.589, 0.007, 2.91], [1.844, 6.381, 4.393], [5.197, 3.23, 0.916], [8.665, 9.003, 3.639], [1.76, 10.728, 1.927]], "Sn": [[9.93, 3.185, 6.067], [2.241, 9.309, 6.02], [5.691, 5.158, 5.97], [10.245, 6.652, 5.501], [4.555, 1.355, 5.227], [7.607, 4.697, 0.486], [1.313, 5.283, 10.676], [7.715, 1.269, 7.264], [4.803, 7.083, 0.274], [10.377, 4.497, 2.898], [10.482, 10.539, 10.186], [4.483, 10.864, 0.332]]}}, "run_times": ["r²SCAN response to a field in our DFT code, 4 runs (101 atoms): 28 to 35 s each on one H100."]}